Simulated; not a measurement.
{"formula": "Sc2TiAl3", "space_group": "P6_3/mmc", "property": "Bader charges", "method": {"name": "r²SCAN, with Bader's analysis of the density", "program": "our DFT code", "known_error": "In our tests on over 100 crystals, our DFT code's and VASP's mean charges of an element differed by 0.01 e in the median, and by about 0.3 e at most, in perchlorates, where our DFT code's match a calculation with all the electrons."}, "notes": ["A Bader charge is not an oxidation state: in a salt it's usually smaller, and in an alloy it also counts how the atoms share the space.", "Our own script averages the atoms' charges, and gives any maximum of the density on a bond between two like atoms of a non-metal or metalloid to those atoms.", "Electrons between the atoms, as in an electride, count as an atom's unless the density has a maximum there."], "caution": "The crystal's structure or ground state is in some doubt; see the notes after the results.", "structure": {"cell": {"a": 5.494, "c": 8.653}, "sites": [["Sc", "4f", "1/3", "2/3", 0.051], ["Ti", "2a", 0, 0, 0], ["Al", "6h", 0.8289, 0.6578, 0.25]], "relaxed_in": "r²SCAN", "starting_structure": "a calculated one from the Alexandria database"}, "values": {"mean_charges_e": {"Sc": 1.4, "Ti": 0.48, "Al": -1.09}, "mean_basin_volumes_Å3": {"Sc": 13.1, "Ti": 15.8, "Al": 23.7}}, "ground_state": {"method": "r²SCAN", "program": "our DFT code", "energy_above_hull_meV_per_atom": 42, "magnetic_order": "antiferromagnetic"}, "notes_on_the_results": {"notes": ["The remaining notes are on the crystal's structure and ground state.", "DFT often gives a metal weak moments that the real one lacks, so this one's may not be real."]}, "run_times": {"this_property": ["Our DFT code, r²SCAN single point with Bader charges (24 atoms, 300 k-points, spin-polarised): 2.4 min on 16 vCPUs (AMD EPYC)."]}}